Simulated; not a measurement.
{"formula": "C10H11N3O2", "space_group": "P-1", "property": "electric field gradients and quadrupole couplings", "method": {"name": "r²SCAN+rVV10", "program": "dft", "known_error": "In our tests on 74 crystals, 83 quadrupole couplings of various elements lay typically 10% from the measured ones, and within 25% four times in five, though small ones can be far off."}, "notes": ["The gradients are for atoms at rest. Vzz is the tensor's principal value of largest size. A coupling is the size of eQVzz/h, for the isotope's tabulated quadrupole moment Q (Stone, IAEA, INDC(NDS)-0833, 2021). A site's number counts its element's sites in the structure's order.", "Our tests had no ²H, and no ¹⁴N in a molecule. Where water or a CH₃, NH₃ or NH₄ group turns, a measured coupling is an average, and can be far smaller."], "caution": "Some of these results are doubtful; see the notes after them.", "structure": {"cell": {"a": 7.321, "b": 7.83, "c": 8.922, "alpha": 109.65, "beta": 94.86, "gamma": 90.68}, "sites": [["C", "2i", -0.0075, 0.1988, 0.4276], ["C", "2i", 0.0815, 0.1749, 0.2875], ["C", "2i", 0.1047, 0.3226, 0.2324], ["C", "2i", 0.1443, 0.007, 0.2023], ["C", "2i", 0.1846, 0.3, 0.0944], ["C", "2i", 0.2256, 0.9832, 0.0616], ["C", "2i", 0.2462, 0.129, 0.0006], ["C", "2i", 0.3318, 0.2579, 0.7978], ["C", "2i", 0.4153, 0.1874, 0.6398], ["C", "2i", 0.4509, 0.3383, 0.5733], ["H", "2i", 0.0588, 0.4552, 0.2998], ["H", "2i", 0.1291, 0.8924, 0.2429], ["H", "2i", 0.2005, 0.4146, 0.0543], ["H", "2i", 0.1954, 0.3088, 0.7808], ["H", "2i", 0.3237, 0.0798, 0.5556], ["H", "2i", 0.3263, 0.4104, 0.5623], ["H", "2i", 0.3527, -0.0143, 0.7991], ["H", "2i", 0.4166, 0.3712, 0.8821], ["H", "2i", 0.447, 0.562, 0.3479], ["H", "2i", 0.4551, 0.8746, 0.3422], ["H", "2i", 0.4981, 0.7145, 0.5444], ["O", "2i", 0.2616, 0.6854, 0.0392], ["O", "2i", 0.347, 0.7722, 0.8488], ["N", "2i", 0.0813, 0.7786, 0.4577], ["N", "2i", 0.2814, 0.8039, 0.9791], ["N", "2i", 0.3172, 0.112, 0.8636]], "relaxed_in": "r²SCAN+rVV10", "starting_structure": "a measured one from the Crystallography Open Database"}, "values": {"sites": {"C1": {"Vzz_1e21_V_per_m2": -3.7, "asymmetry": 0.06}, "C2": {"Vzz_1e21_V_per_m2": -1.5, "asymmetry": 0.41}, "C3": {"Vzz_1e21_V_per_m2": 3.66, "asymmetry": 0.3}, "C4": {"Vzz_1e21_V_per_m2": 3.59, "asymmetry": 0.32}, "C5": {"Vzz_1e21_V_per_m2": 2.16, "asymmetry": 0.64}, "C6": {"Vzz_1e21_V_per_m2": 2.78, "asymmetry": 0.34}, "C7": {"Vzz_1e21_V_per_m2": 2.79, "asymmetry": 0.75}, "C8": {"Vzz_1e21_V_per_m2": 3.37, "asymmetry": 0.08}, "C9": {"Vzz_1e21_V_per_m2": 0.66, "asymmetry": 0.7}, "C10": {"Vzz_1e21_V_per_m2": 0.65, "asymmetry": 0.32}, "H1": {"Vzz_1e21_V_per_m2": 2.77, "asymmetry": 0.06, "isotope": "2H", "quadrupole_coupling_size_MHz": 0.191, "highest_NQR_line_MHz": 0.146}, "H2": {"Vzz_1e21_V_per_m2": 2.72, "asymmetry": 0.03, "isotope": "2H", "quadrupole_coupling_size_MHz": 0.188, "highest_NQR_line_MHz": 0.142}, "H3": {"Vzz_1e21_V_per_m2": 2.82, "asymmetry": 0.09, "isotope": "2H", "quadrupole_coupling_size_MHz": 0.195, "highest_NQR_line_MHz": 0.151}, "H4": {"Vzz_1e21_V_per_m2": 2.62, "asymmetry": 0.07, "isotope": "2H", "quadrupole_coupling_size_MHz": 0.181, "highest_NQR_line_MHz": 0.139}, "H5": {"Vzz_1e21_V_per_m2": 2.69, "asymmetry": 0.03, "isotope": "2H", "quadrupole_coupling_size_MHz": 0.186, "highest_NQR_line_MHz": 0.141}, "H6": {"Vzz_1e21_V_per_m2": 2.81, "asymmetry": 0.03, "isotope": "2H", "quadrupole_coupling_size_MHz": 0.194, "highest_NQR_line_MHz": 0.147}, "H7": {"Vzz_1e21_V_per_m2": 3.39, "asymmetry": 0.17, "isotope": "2H", "quadrupole_coupling_size_MHz": 0.234, "highest_NQR_line_MHz": 0.185}, "H8": {"Vzz_1e21_V_per_m2": 2.65, "asymmetry": 0.07, "isotope": "2H", "quadrupole_coupling_size_MHz": 0.183, "highest_NQR_line_MHz": 0.14}, "H9": {"Vzz_1e21_V_per_m2": 2.81, "asymmetry": 0.04, "isotope": "2H", "quadrupole_coupling_size_MHz": 0.194, "highest_NQR_line_MHz": 0.147}, "H10": {"Vzz_1e21_V_per_m2": 2.73, "asymmetry": 0.03, "isotope": "2H", "quadrupole_coupling_size_MHz": 0.189, "highest_NQR_line_MHz": 0.143}, "H11": {"Vzz_1e21_V_per_m2": 2.83, "asymmetry": 0.03, "isotope": "2H", "quadrupole_coupling_size_MHz": 0.195, "highest_NQR_line_MHz": 0.148}, "O1": {"Vzz_1e21_V_per_m2": -21.4, "asymmetry": 0.8, "isotope": "17O", "quadrupole_coupling_size_MHz": 13.2, "highest_NQR_line_MHz": 3.61}, "O2": {"Vzz_1e21_V_per_m2": -21.4, "asymmetry": 0.83, "isotope": "17O", "quadrupole_coupling_size_MHz": 13.2, "highest_NQR_line_MHz": 3.6}, "N1": {"Vzz_1e21_V_per_m2": -7.7, "asymmetry": 0.23, "Vzz_axis": "towards a neighbouring C", "isotope": "14N", "quadrupole_coupling_size_MHz": 3.8, "highest_NQR_line_MHz": 3.07}, "N2": {"Vzz_1e21_V_per_m2": -1.9, "asymmetry": 0.67, "Vzz_axis": "at 59° to its shortest bond (to O)", "isotope": "14N", "quadrupole_coupling_size_MHz": 0.94, "highest_NQR_line_MHz": 0.863}, "N3": {"Vzz_1e21_V_per_m2": -6.86, "asymmetry": 0.4, "Vzz_axis": "at 89° to the line to its nearest atom, an H", "isotope": "14N", "quadrupole_coupling_size_MHz": 3.39, "highest_NQR_line_MHz": 2.88}}}, "ground_state": {"method": "r²SCAN+rVV10", "program": "dft", "energy_above_hull_meV_per_atom": 319, "magnetic_order": "none"}, "notes_on_the_results": {"notes": ["By Löwdin's projections, N1's p orbital along the axis of Vzz holds 1.49 electrons, and the two across it 1.12 each on average; N2's p orbital along the axis of Vzz holds 1.12 electrons, and the two across it 1.07 each on average; N3's p orbital along the axis of Vzz holds 1.58 electrons, and the two across it 1.24 each on average. These counts move charge from anions to cations, so they compare only between sites with like neighbours, and to about 0.03 electron. In our tests such counts followed large changes of a gradient, but not always those of about 10%.", "Where the asymmetry is near 1, Vzz's sign and axis say little.", "The remaining notes are on the crystal's structure and ground state.", "Its volume ends 9% smaller than in the measured structure from which it began. The calculation leaves out thermal and zero-point expansion.", "In our tests on crystals of molecules, so narrow a gap in r²SCAN+rVV10 was typically 25 to 40% narrower than HSE06's, which may itself be too narrow."]}, "run_times": {"this_property": ["r²SCAN+rVV10 single point with electric field gradients (52 atoms, 96 k-points): 35 s on 16 vCPUs (AMD EPYC).", "r²SCAN+rVV10 single point (52 atoms, 96 k-points): 30 s on 16 vCPUs (AMD EPYC).", "Together these used 17 vCPU-minutes."]}}